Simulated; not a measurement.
{"formula": "Sr2AlSbTe5", "space_group": "Cmc2_1", "property": "band gap under pressure", "method": {"name": "r²SCAN+rVV10, from cells of slightly less and more volume with the shape and atoms relaxed, at 0 K", "program": "dft", "known_error": "In our tests of r²SCAN on nine mostly stiff crystals without moments, the gap's dE/d ln V was on average 1.0 eV from the measured one and its dE/dP 7 meV per GPa, though a soft crystal's error per GPa can be many times that."}, "notes": ["The slopes leave out spin–orbit coupling, which can change them.", "The remaining notes are on the crystal's structure and ground state.", "The gap in r²SCAN+rVV10 is typically 20 to 30% too narrow, by our tests."], "caution": "Some of these results are doubtful; see the notes after them.", "values": {"gap_slope_with_pressure_meV_per_GPa": -8.9, "gap_slope_with_log_volume_eV": 0.32, "least_direct_gap_slope_with_log_volume_eV": 0.19, "hydrostatic_bulk_modulus_GPa": 35.9}, "structure": {"cell": {"a": 4.372, "b": 19.714, "c": 13.8}, "sites": [["Sr", "4a", 0, 0.1125, 0], ["Sr", "4a", 0, 0.1264, 0.3609], ["Al", "4a", 0, 0.4395, 0.2542], ["Sb", "4a", 0, 0.2086, 0.656], ["Te", "4a", 0, 0.0403, 0.646], ["Te", "4a", 0, 0.2843, 0.0069], ["Te", "4a", 0, 0.3129, 0.3184], ["Te", "4a", 0, 0.3545, 0.6786], ["Te", "4a", 0, 0.4952, 0.9157]], "relaxed_in": "r²SCAN+rVV10", "starting_structure": "a calculated one from the Alexandria database"}, "ground_state": {"method": "r²SCAN+rVV10", "program": "dft", "energy_above_hull_meV_per_atom": 20, "band_gap_eV": 1.25, "band_gap_with_spin_orbit_eV": 1.17, "magnetic_order": "none"}, "notes_on_the_results": {"notes": ["With 2% less and more volume (steps of 0.02 in ln V), and the shape and atoms relaxed, the pressure changes by +0.75 and −0.69 GPa, which is a bulk modulus of 35.9 GPa. Each 1% of volume changes a by 0.24%, b by 0.40% and c by 0.36%.", "The r²SCAN+rVV10 gap changes by −8 meV when squeezed and by +5 meV when stretched, so dE/d ln V is 0.32 eV and dE/dP is −8.9 meV per GPa.", "The least direct gap changes by −5 meV when squeezed and by +3 meV when stretched, so its dE/d ln V is 0.19 eV and its dE/dP is −5.3 meV per GPa.", "A slope of under 1 eV in the volume is within the method's error, so even its sign is unsure."]}, "run_times": {"this_property": ["r²SCAN+rVV10 relaxation in a fixed cell, 8 runs (18 atoms, 80 k-points): from 21 s (3 steps) to 1.7 min (6 steps) on 16 vCPUs, summing to 7.8 min.", "r²SCAN+rVV10 single point with band energies, 3 runs (18 atoms, 20 k-points, bands at 22 k-points): 9 to 15 s each on 16 vCPUs, summing to 38 s.", "Together these used 2.2 vCPU-hours."]}}